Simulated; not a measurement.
{"formula": "NiCo3As3S5", "space_group": "R3", "property": "magnetic moments under pressure", "method": {"name": "r²SCAN, from cells of slightly less and more volume with the shape and atoms relaxed, at 0 K", "program": "dft", "known_error": "In our tests of r²SCAN on three strongly magnetic metals, the net moment's fall with pressure was within 12% of the measured one in two of them, but three times too small in YFe₂, and in 29 crystals whose d ln m/d ln V was 1 or more, another meta-GGA found no magnetic order in half, and typically differed by a factor of two in the rest."}, "notes": ["The remaining notes are on the crystal's structure and ground state.", "r²SCAN can give a metal moments that are too large, or that the real one lacks, and can choose the wrong order."], "caution": "The crystal's structure or ground state is in some doubt; see the notes after the results.", "values": {"log_moment_slope_with_log_volume": 1.71, "hydrostatic_bulk_modulus_GPa": 123}, "structure": {"cell": {"a": 7.913, "c": 9.656}, "sites": [["Ni", "3a", 0, 0, 0], ["Co", "9b", 0.0002, 0.5059, 0.9922], ["As", "9b", 0.0077, 0.2554, 0.8657], ["S", "3a", 0, 0, 0.3794], ["S", "3a", 0, 0, 0.6049], ["S", "9b", 0.0875, 0.6779, 0.7895]], "relaxed_in": "r²SCAN", "starting_structure": "a calculated one, made by putting other elements into a structure from the Materials Project or the Crystallography Open Database and relaxing it with the learned potential PET-OMat"}, "ground_state": {"method": "r²SCAN", "program": "dft", "energy_above_hull_meV_per_atom": 52, "magnetic_order": "ferromagnetic"}, "notes_on_the_results": {"notes": ["With 2% less and more volume (steps of 0.02 in ln V), and the shape and atoms relaxed, in the same magnetic order, the pressure changes by +2.59 and −2.34 GPa, which is a bulk modulus of 123 GPa. Each 1% of volume changes a by 0.36% and c by 0.28%.", "The integral of the spin density's size, which is 0.26 μB per atom, changes by −3.26% when squeezed and by +3.56% when stretched, so d ln m/d ln V is 1.71. The net moment doesn't change.", "The remaining notes are on the crystal's structure and ground state.", "The Ni ions lie on a symmetry axis and, by a rough count from the net moment, may have their d level partly filled, and no run started from a Jahn–Teller distortion that alternates from ion to ion. So r²SCAN could have missed a gap that needs such a distortion, or an order of the orbitals or charges."]}, "run_times": {"this_property": ["r²SCAN relaxation in a fixed cell, 5 runs (12 atoms, 500 k-points, spin-polarised): from 34 s (2 steps) to 77 s (3 steps) on 16 vCPUs (AMD EPYC), summing to 4.6 min."]}}